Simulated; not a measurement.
{"reaction": "[Si(OH)₄] + C₂H₆O₂ ⇌ [Si(C₂H₅O₂)(OH)₃] + H₂O", "what": "Exchange of hydroxide, oxide or water for C₂H₆O₂, to give Si(IV) with 1 × ethylene glycol, at a net charge of 0", "ligand": {"name": "ethylene glycol", "as_a_neutral_molecule": "C₂H₆O₂", "SMILES_without_its_movable_protons,_and_with_its_donors_numbered": "[O-:1]CC[O-:2]"}, "about": "An equilibrium in water at 25 °C and infinite dilution, of the sort that decides what wet etches, cleans and polishes dissolve and keep in solution. A complex here has one central atom, and is given in its lowest form found, with whatever number of bound waters that has. Ions and ligands are crossed to fill series, so many of these species would really precipitate, polymerise or react further, or form too slowly to be seen, and none of that is considered.", "series": ["Exchange of hydroxide, oxide or water for C₂H₆O₂, to give M(IV) with 1 × ethylene glycol, at a net charge of 0", "Exchange of hydroxide, oxide or water for L, with a charge of 0, to give Si(IV) with 1 × L, at a net charge of 0", "Exchange of hydroxide, oxide or water for C₂H₆O₂, to give Si(IV) with n × ethylene glycol, at a net charge of 0", "Exchange of hydroxide, oxide or water for C₂H₆O₂, to give Si(IV) with 1 × ethylene glycol, at a net charge of q"], "method": {"solvent": "There are two models of the water, both inside a continuum. The fuller one gives each solute 12 explicit outer waters, beyond any that are bound to its centre. The other has no outer waters. The continuum has no hydrogen bonds, and hydrates small or highly charged ions too weakly, so without outer waters a reaction that neutralises charge is often too favourable by many powers of ten.", "structures": "The learned potential OrbMol-v2, with a cheap continuum and corrections from DFT, searched the number of bound waters, the donors, the protons' places, the shape and the conformation. The lowest forms were then relaxed in B3LYP-D4 by PySCF, in C-PCM water with SMD's radii, with def2-SVP on H to F, def2-TZVP on heavier atoms (less the main groups' f functions), and diffuse functions on N, chalcogens and halogens. They were ranked by their free energy in ωB97M-V, the main method, less 8 kJ/mol for each bound water, which is our estimate of its gain from outer waters. The lowest was given outer waters, as were any close second and any likely form with one or two more bound waters, which may last only among outer ones. The lowest of those was then taken, by that method and the potential's vibrations, or by DFT's own where those were in doubt. It's used in every method. The model with no outer waters uses the form from which that cluster was begun, which needn't be its own lowest. Except under its clusters, a species is described below as it is with no outer waters.", "outer_waters": "The learned potential searched about 250 arrangements of the outer waters on that form, and B3LYP-D4 relaxed the whole of the likeliest cluster in which the solute keeps its protons and ligands. Its vibrations are from one-sided differences of DFT's forces, less the potential's estimate of their anharmonic error. A solute X has the chemical potential of X(H₂O)₁₂, less that of (H₂O)₁₂ at a twelfth of the liquid's concentration. One minimum so stands for the liquid's many arrangements. Bound waters may come off as it relaxes, which leaves more than 12 outer ones, and those further ones are subtracted at water's own chemical potential. The solute's conformation isn't searched again among the waters, so it may keep an inner hydrogen bond that they would really open. A free ligand, or an ion with only water's ligands, usually has the mean of two or three independent searches. Any CCSD(T) value with outer waters is ωB97M-V's, plus what CCSD(T) changes in the reaction without them, in which each proton is for this counted as H₃O⁺ less H₂O. There is none if a species has another form among the waters.", "free_energies": "All methods share the terms for nuclear motion: a rigid rotor with B3LYP-D4's unscaled harmonic vibrations, from differences of its forces, with Grimme's free-rotor entropy for modes under about 100 cm⁻¹. Small imaginary wavenumbers, which waters' nearly free turns often give, count as real. The terms include the spin's multiplicity and the symmetry number, which for a complex and its clusters is that of its donors on the nearest ideal polyhedron, halved if it's chiral and its ligand isn't. A linear complex has the whole molecule's, if that is larger. Other forms, conformers and orbital degeneracy aren't counted. Solutes are at 1 mol/L, and water is the pure liquid.", "energies": "Final energies are single points by PySCF, in the def2-TZVPD basis with density fitting, in SMD's continuum of water at 25 °C, with SMD18's radii for Br and I and at least 2 Å for each metal. Elements past Kr have def2's scalar-relativistic core potentials, and there is no other relativity, no spin–orbit coupling and no counterpoise correction. The second continuum is C-PCM, with 1.2 times the van der Waals radii (1.32 Å for H, and at least 2.4 Å for metals) and no surface tensions. The values in a vacuum are on the same structures. There most ions with two or more negative charges don't bind their last electrons, which only the basis holds in. CCSD(T) is a composite estimate of its basis limit in a vacuum, with ωB97M-V's solvation energy added: Hartree–Fock in quadruple zeta, MP2's correlation extrapolated from triple and quadruple zeta (both by PySCF), and Psi4's DLPNO-CCSD(T) less its local MP2 in triple zeta, with its normal cut-offs, but for a tight one on pairs and looser ones on triples. The bases are jun-cc-pV(n+d)Z for H, B to F and Al to Cl, cc-pwCVnZ for the d block, and aug-cc-pwCVnZ less its highest diffuse shell for the heavier p block, with core potentials from Cu on. The d block's outer cores and the heavier p block's d shells are correlated, and other cores are frozen. On 14 small reactions of ours, the local approximation was 0.014 eV (0.6% of their mean size) from canonical CCSD(T) on average, and at most 0.04 eV (3%), and bound every complex a little too weakly.", "water": "With outer waters, a water molecule's chemical potential is the step from (H₂O)₁₂ to (H₂O)₁₃, by the means of about 16 searches of each. Without them, it's that of one molecule in the continuum, at 55.34 mol/L.", "properties": "Charges, spins and Wiberg's bond orders are of ωB97M-V's orbitals in SMD, in intrinsic atomic orbitals that are built on the free atoms' Hartree–Fock orbitals. The frontier levels are that calculation's too, where the lowest empty one is often a diffuse state, and the dipole is about the centre of mass.", "tests": "Of 464 species that were searched again with twice the starts, 13 came out over 14 kJ/mol lower with outer waters, which is 2.5 powers of ten in a constant, and 13 as much higher. The largest fall was 25 kJ/mol. Of 925 searches of outer waters on ions that had several, 1 ended over 25 kJ/mol above their middle one, or the lower of two. Such a stray is left out, but wouldn't be noticed in a complex with a ligand, which nearly always has only one. In 189 reactions with no outer waters, ωB97M-V/def2-QZVPPD was 2.9 kJ/mol from the main method on average (4.2% of their free energies' mean size). In 189 reactions with no outer waters, ωB97M-V by Psi4 was 0.9 kJ/mol from the main method on average (1.3% of their free energies' mean size).", "runs": "The runs below include those on rival forms, whose warnings needn't apply to the forms that are used."}, "results": [{"model": "with 12 outer waters", "equation": "[Si(OH)₄] + C₂H₆O₂ ⇌ [Si(C₂H₅O₂)(OH)₃] + H₂O", "known_error": "We found too few measured constants of this sort to check it. As a rough guide, this is the check of our binding constants. Against 553 binding constants that were measured, or follow from measured constants, ωB97M-V's values with 12 outer waters were 2.5 powers of ten off on average (50% of their mean size), with a mean error of +1.8.", "scatter": "Independent searches of one solute's outer waters scatter by about 6 kJ/mol, which here is a standard deviation of about 1.3 in the value.", "log₁₀ K of exchange": {"ωB97M-V": -1.7, "PBE0-D3(BJ)": -1.9, "r²SCAN-D4": -2.2, "CCSD(T)": -1.6}, "agreement": "The 4 methods agree in sign, and span 0.6, or 35% of ωB97M-V's value. They share the structures and the model of the water, whose errors aren't in that spread."}, {"model": "with no outer waters", "equation": "[Si(OH)₄] + C₂H₆O₂ ⇌ [Si(C₂H₅O₂)(OH)₃] + H₂O", "known_error": "We found too few measured constants of this sort to check it. As a rough guide, this is the check of our binding constants. Against 553 binding constants that were measured, or follow from measured constants, ωB97M-V's values with no outer waters were 9.3 powers of ten off on average (185% of their mean size), with a mean error of +9.3.", "log₁₀ K of exchange": {"ωB97M-V": -1.7, "PBE0-D3(BJ)": -1.8, "r²SCAN-D4": -1.7, "LC-ωPBE-D3(BJ)": -1.8, "CCSD(T)": -1.6}, "agreement": "The 5 methods agree in sign, and span 0.2, or 12% of ωB97M-V's value. They share the structures and the model of the water, whose errors aren't in that spread.", "in_another_continuum": {"ωB97M-V in C-PCM": -1.4}}], "free_energy's_parts_kJ_per_mol": {"ωB97M-V energy in a vacuum": -8.6, "ωB97M-V SMD solvation": 1.6, "B3LYP-D4 nuclear motion, with spin and symmetry": 16.9, "total with no outer waters": 9.9, "ωB97M-V change to the model with outer waters": -0.3, "total with 12 outer waters": 9.6}, "species": [{"species": "[Si(OH)₄]", "spin": "singlet", "coordination_number": 4, "shape": "tetrahedral", "bonds_to_the_centre": [{"donor": "OH", "B3LYP-D4_lengths_Å": [1.635, 1.635, 1.635, 1.635], "ωB97M-V_bond_orders": [0.75, 0.75, 0.75, 0.75]}], "ωB97M-V_charges_e": {"Si": 1.97, "OH, on average": -0.49}, "most_positive_proton": {"on": "O", "ωB97M-V_charge_e": 0.426, "B3LYP-D4_bond_length_Å": 0.969}, "ωB97M-V_levels_eV": {"highest filled": -11.396, "lowest empty": 0.559}, "ωB97M-V_dipole_D": 0.03, "ωB97M-V_SMD_solvation_energy_kJ_per_mol": -68.9, "CCSD_T1_diagnostic": 0.011, "B3LYP-D4_zero_point_energy_kJ_per_mol": 148.4, "B3LYP-D4_symmetric_stretch_of_the_bonds_to_the_centre_cm⁻¹": 768, "symmetry_number": 12, "searched": {"relaxations by the learned potential": 264, "constitutions ranked by DFT": 4, "forms that DFT began to relax": 3}, "its_clusters_with_outer_waters": [{"hydrogen_bonds_given_to_the_outer_waters": 4, "hydrogen_bonds_taken_from_them": 5, "ωB97M-V_charge_on_them_e": 0.13, "B3LYP-D4_bonds_to_the_centre_Å": {"OH": [1.63, 1.635, 1.639, 1.642]}, "ωB97M-V_chemical_potential_less_that_with_no_outer_waters_kJ_per_mol": 4.4}, {"hydrogen_bonds_given_to_the_outer_waters": 4, "hydrogen_bonds_taken_from_them": 4, "ωB97M-V_charge_on_them_e": 0.17, "B3LYP-D4_bonds_to_the_centre_Å": {"OH": [1.634, 1.635, 1.635, 1.64]}, "ωB97M-V_chemical_potential_less_that_with_no_outer_waters_kJ_per_mol": -0.4}, {"hydrogen_bonds_given_to_the_outer_waters": 4, "hydrogen_bonds_taken_from_them": 4, "ωB97M-V_charge_on_them_e": 0.17, "B3LYP-D4_bonds_to_the_centre_Å": {"OH": [1.622, 1.634, 1.637, 1.65]}, "ωB97M-V_chemical_potential_less_that_with_no_outer_waters_kJ_per_mol": -0.3}]}, {"species": "C₂H₆O₂", "spin": "singlet", "the_ligands'_movable_protons_are_on": {"alcohol O": 2}, "most_positive_proton": {"on": "O", "ωB97M-V_charge_e": 0.4, "B3LYP-D4_bond_length_Å": 0.97}, "ωB97M-V_most_negative_donor's_charge_e": -0.66, "ωB97M-V_levels_eV": {"highest filled": -10.149, "lowest empty": 1.141}, "ωB97M-V_dipole_D": 3.26, "ωB97M-V_SMD_solvation_energy_kJ_per_mol": -40.4, "CCSD_T1_diagnostic": 0.0103, "B3LYP-D4_zero_point_energy_kJ_per_mol": 222.2, "symmetry_number": 1, "searched": {"relaxations by the learned potential": 132, "constitutions ranked by DFT": 1, "forms that DFT began to relax": 4}, "its_clusters_with_outer_waters": [{"hydrogen_bonds_given_to_the_outer_waters": 2, "hydrogen_bonds_taken_from_them": 3, "ωB97M-V_charge_on_them_e": -0.06, "ωB97M-V_chemical_potential_less_that_with_no_outer_waters_kJ_per_mol": 10.6}, {"hydrogen_bonds_given_to_the_outer_waters": 2, "hydrogen_bonds_taken_from_them": 3, "ωB97M-V_charge_on_them_e": -0.03, "ωB97M-V_chemical_potential_less_that_with_no_outer_waters_kJ_per_mol": 19.2}, {"hydrogen_bonds_given_to_the_outer_waters": 2, "hydrogen_bonds_taken_from_them": 3, "ωB97M-V_charge_on_them_e": -0.04, "ωB97M-V_chemical_potential_less_that_with_no_outer_waters_kJ_per_mol": 11.1}]}, {"species": "[Si(C₂H₅O₂)(OH)₃]", "spin": "singlet", "coordination_number": 4, "shape": "tetrahedral", "bonds_to_the_centre": [{"donor": "alcohol O of C₂H₅O₂", "B3LYP-D4_lengths_Å": [1.633], "ωB97M-V_bond_orders": [0.73]}, {"donor": "OH", "B3LYP-D4_lengths_Å": [1.63, 1.637, 1.64], "ωB97M-V_bond_orders": [0.76, 0.75, 0.75]}], "ωB97M-V_charges_e": {"Si": 1.95, "C₂H₅O₂": -0.42, "OH, on average": -0.51}, "the_ligands'_movable_protons_are_on": {"alcohol O": 1}, "most_positive_proton": {"on": "O", "ωB97M-V_charge_e": 0.425, "B3LYP-D4_bond_length_Å": 0.969}, "ωB97M-V_levels_eV": {"highest filled": -10.621, "lowest empty": 0.724}, "ωB97M-V_dipole_D": 3.72, "ωB97M-V_SMD_solvation_energy_kJ_per_mol": -76.8, "CCSD_T1_diagnostic": 0.011, "B3LYP-D4_zero_point_energy_kJ_per_mol": 313.0, "symmetry_number": 3, "searched": {"relaxations by the learned potential": 176, "constitutions ranked by DFT": 10, "forms that DFT began to relax": 9}, "B3LYP-D4_harmonic_wavenumbers_cm⁻¹": "21 92 181 191 220 227 272 287 302 343 361 387 412 515 663 697 793 812 865 886 905 940 948 1069 1082 1114 1123 1225 1263 1314 1388 1438 1455 1466 3034 3042 3093 3117 3364 3794 3807 3815", "B3LYP-D4_atoms_Å": "Si 0.000 0.000 0.000; O 1.228 -1.062 -0.179; C 2.609 -0.857 0.141; C 2.931 -1.252 1.566; O 2.346 -0.312 2.479; H 2.897 0.193 -0.037; H 3.202 -1.490 -0.536; H 4.028 -1.260 1.687; H 2.548 -2.266 1.769; O 0.155 0.826 1.397; O -0.059 1.161 -1.158; O -1.321 -0.965 -0.077; H 2.365 -0.678 3.376; H -2.192 -0.553 -0.177; H 0.880 0.481 1.976; H -0.297 0.899 -2.060", "its_clusters_with_outer_waters": [{"hydrogen_bonds_given_to_the_outer_waters": 3, "hydrogen_bonds_taken_from_them": 4, "ωB97M-V_charge_on_them_e": 0.07, "B3LYP-D4_bonds_to_the_centre_Å": {"alcohol O of C₂H₅O₂": [1.645], "OH": [1.629, 1.629, 1.638]}, "ωB97M-V_chemical_potential_less_that_with_no_outer_waters_kJ_per_mol": 5.6}], "the_first_cluster's_B3LYP-D4_atoms_Å": "Si 0.000 0.000 0.000; O 1.065 -1.224 -0.274; C 2.451 -1.246 0.098; C 2.638 -1.795 1.501; O 1.984 -0.988 2.484; H 2.877 -0.232 0.020; H 2.979 -1.894 -0.616; H 3.720 -1.834 1.714; H 2.242 -2.822 1.552; O 0.599 0.929 1.208; O -0.188 0.989 -1.281; O -1.406 -0.739 0.363; H 1.286 -1.546 2.925; H -2.276 -0.327 0.059; H 1.134 0.391 1.852; H -0.871 0.738 -1.964; O -1.467 -3.246 1.392; H -2.369 -3.536 1.593; H -1.553 -2.323 1.046; O -3.590 0.381 -0.544; H -3.275 0.463 -1.470; H -3.538 1.290 -0.161; O -0.153 -3.563 -1.113; H 0.385 -2.773 -0.879; H -0.676 -3.708 -0.298; O 0.389 5.005 0.669; H -0.030 5.877 0.626; H 0.233 4.597 -0.225; O -1.919 -2.493 -2.924; H -1.271 -2.885 -2.283; H -1.716 -2.908 -3.776; O -2.842 3.993 -1.896; H -3.060 3.603 -1.014; H -3.187 3.357 -2.541; O 0.162 -2.620 3.569; H -0.439 -2.891 2.838; H 0.699 -3.420 3.771; O -0.091 3.744 -1.692; H -1.060 3.872 -1.831; H -0.015 2.783 -1.499; O -2.129 0.200 -2.924; H -2.196 0.540 -3.828; H -2.040 -0.789 -2.999; O -1.025 3.054 2.019; H -0.539 3.810 1.609; H -0.456 2.277 1.825; O -3.285 2.870 0.570; H -4.007 3.218 1.115; H -2.461 2.929 1.133; O 1.826 -4.781 4.115; H 2.229 -5.092 3.289; H 1.386 -5.566 4.480"}], "run_times": ["a search by a learned potential (OrbMol-v2, with a cheap continuum), with single points by B3LYP-D4 in C-PCM water in PySCF, 3 runs (3 to 15 atoms): 18 to 54 s each on 8 vCPUs (AMD EPYC, Intel Xeon).", "relaxation of the likeliest forms by B3LYP-D4 in C-PCM water, in PySCF, 3 runs (3 to 10 atoms): 17 to 72 s each on 4 vCPUs (AMD EPYC).", "a search by a learned potential (OrbMol-v2, with a cheap continuum), with single points and forces by B3LYP-D4 in C-PCM water in PySCF, 2 runs (15 to 22 atoms): 92 to 196 s each on 8 vCPUs (AMD EPYC, Intel Xeon).", "vibrations by B3LYP-D4 in C-PCM water, in PySCF, 3 runs (3 to 10 atoms): 5 to 109 s each on 4 vCPUs (AMD EPYC).", "def2-TZVPD single points in PySCF, in four functionals in SMD water, and in ωB97M-V also in C-PCM and a vacuum, 10 runs (3 to 16 atoms): 11 to 359 s each on 4 vCPUs (AMD EPYC).", "a search for forms with more bound waters by a learned potential (OrbMol-v2, with a cheap continuum), with single points by B3LYP-D4 in C-PCM water in PySCF, 2 runs (15 to 22 atoms): 43 to 81 s each on 8 vCPUs (AMD EPYC).", "a search of outer waters by a learned potential (OrbMol-v2, with a cheap continuum), 7 runs (45 to 52 atoms): 451 to 816 s each on 32 vCPUs (AMD EPYC, Intel Xeon).", "relaxation with outer waters by B3LYP-D4 in C-PCM water, in PySCF, 7 runs (45 to 52 atoms): 370 to 1,064 s each on 16 vCPUs (AMD EPYC, Intel Xeon).", "vibrations with outer waters by B3LYP-D4 in C-PCM water, in PySCF, 8 runs (45 to 52 atoms): 1,143 to 1,649 s each on 32 vCPUs (AMD EPYC, Intel Xeon).", "def2-TZVPD single points in PySCF, in three functionals in SMD water, 7 runs (45 to 52 atoms): 429 to 944 s each on 16 vCPUs (AMD EPYC, Intel Xeon).", "relaxation of the likeliest forms by B3LYP-D4 in C-PCM water, in PySCF (19 atoms): 291 s on 8 vCPUs (AMD EPYC).", "vibrations by B3LYP-D4 in C-PCM water, in PySCF (16 atoms): 166 s on 16 vCPUs (Intel Xeon)."]}